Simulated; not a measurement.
{"title": "Co-reactant's ligand exchange, on α-cristobalite SiO₂(101) with 4.9 single silanols per nm²: first HfCp₂Cl₂ binds at O–H and loses Cl as HCl; and in this step H₂O replaces the grafted group's Cl with OH, releasing HCl", "sort": "co-reactant's ligand exchange", "process": "Steps of this sort occur in a co-reactant's half-cycle of atomic layer deposition. These molecules and this surface are one of many combinations that were calculated for comparison, and need not be a working process.", "equation": "O–Hf(C₅H₅)₂Cl* + H₂O → O–Hf(C₅H₅)₂(OH)* + HCl", "notation": "A star marks what is bound to the surface. The atoms before a grafted atom count the surface's hydrogens that its ligands have taken, and it may be bonded to more. Cp is cyclopentadienyl.", "surface": "α-cristobalite SiO₂(101) with 4.9 single silanols per nm², carrying the product of O–H* + HfCp₂Cl₂ → O–Hf(C₅H₅)₂Cl* + HCl. Its Hf atom is bonded to one O of the face's own", "molecules": ["HfCp₂Cl₂, dichlorobis(cyclopentadienyl)hafnium", "H₂O, water", "HCl, hydrogen chloride"], "series": [{"series": "on α-cristobalite SiO₂(101) with 4.9 single silanols per nm²: first M(C₅H₅)₂Cl₂ binds at O–H and loses Cl as HCl; and in this step H₂O replaces the grafted group's Cl with OH, releasing HCl", "what_changes": "the central atom M", "here": "Hf"}, {"series": "on α-cristobalite SiO₂(101) with 4.9 single silanols per nm²: first Hf(C₅H₅)₂L₂ binds at O–H and loses L as HL; and in this step H₂O replaces the grafted group's L with OH, releasing HL", "what_changes": "the ligand L", "here": "Cl"}, {"series": "on α-cristobalite SiO₂(101) with 4.9 single silanols per nm²: first a precursor of Hf binds at O–H and loses Cl as HCl; and in this step H₂O replaces the grafted group's Cl with OH, releasing HCl", "what_changes": "the rest of the precursor", "here": "HfCp₂Cl₂"}], "method": {"slab": "The slab was cut from the bulk crystal, with two sheets of tetrahedra. Its lowest layers are held at the bulk's places, and their cut bonds are capped with H. Its top was annealed with the learned potential PET-MAD-S 1.6, and r²SCAN+rVV10 then chose among several forms. The cell has r²SCAN+rVV10's own lattice constants. For this record DFT relaxed all but the 40 held atoms of the slab's 133 (HfSi₃₂C₁₀H₂₅O₆₄Cl), in a periodic cell of 12.86 by 12.86 Å at 99° (1.63 nm²) that is 27.5 Å high.", "dft": "Plane-wave PAW DFT in our DFT code, with a cutoff of 540 eV (around which the plane waves fade out), the Γ point alone, Gaussian smearing of 0.01 eV and a dipole correction. Each gas is one molecule in a box, at the same cutoff. Structures were converged on r²SCAN+rVV10's own forces, to 0.03 eV/Å unless a doubt says otherwise, by our optimiser, in which a learned potential only chooses the next point. Each energy is then a single point with a search for lower electronic states, magnetic ones included. The values in HSE06-D3(BJ), rev-vdW-DF2, RPBE and ωB97M-V are such single points on r²SCAN+rVV10's structures, and not those methods' own minima or saddles. RPBE has no dispersion term, so can put a state that dispersion binds, as it does a large adsorbed molecule, far too high.", "search": "Paths were searched with the potential PET-MAD (PET-MAD-S 1.6, learned from r²SCAN without spin), with D3(BJ) added. From 3 choices of reacting atoms it relaxed 211 poses with the bonds half made, tried to climb from 32 of them to saddles, and drove the bonds from 20 other starts, and found 40 paths, repeats included. The choices were of these sorts: at the grafted Hf, with the molecule's hydrogen going straight to the Cl; at the grafted Hf, with the molecule's proton passed on by an OH bonded to one Si. A second learned potential made 167 further searches for saddles and relaxed 200 poses of the adsorbed gas. 10 of the lowest paths were then tried in DFT. The record gives one that runs downhill from the gas if there is one, and otherwise the lowest, preferring those without side reactions. Each saddle has a negative curvature in DFT, and was followed down on both sides. A lower path, or another reaction altogether, may exist. Any barrier between the gas and the path's start wasn't searched for in DFT.", "zero_point_terms": "They are harmonic, from the vibrations of 5 atoms at and around the reacting bonds, with all the others held. Each is for r²SCAN+rVV10's own states, and needn't suit a method whose value is between others.", "warnings": "The optimiser's points go through the program's interface for dynamics, which can warn of a trajectory's energy whenever the search jumps to an unrelated structure. A real change of electronic state at a given structure shows against its single point, and is then listed as a doubt."}, "known_errors": ["This sort of step missed our check against measurements. Against 4 measured apparent activation energies, of silanes with silica's OH and of water with Al–CH₃, with zero-point terms added, r²SCAN+rVV10 was off by 0.27 eV on average (31% of their mean size), and too low in 2. On the same structures the error was 0.26 eV (30%) in HSE06-D3(BJ), 0.28 eV (33%) in rev-vdW-DF2, 0.48 eV (56%) in RPBE. Of 5 differences over 0.3 eV between those cases, r²SCAN+rVV10 had the right sign in 3, and was off by 0.45 eV (55%) on average. One reference was measured in supercritical CO₂, and one is our slope through two measured rates. No barrier of a metal precursor, or on a nitride, was checked. As a rough test of energies, one molecule's ligand exchanges in r²SCAN+rVV10 released this share of a whole cycle's measured heat, which includes the film's condensation: 72% for Al₂O₃.", "In 97 random steps of this kind, searched with one potential, a second search with twice the tries found a path more than 0.1 eV lower, or one with no barrier, in 16, where barriers averaged 0.9 eV. Three slower ones hadn't ended, and neither search can find a mechanism that wasn't among its routes.", "On our structures, mostly of non-metals, VASP's single points repeated 133 of r²SCAN+rVV10's barriers to 0.008 eV on average (1% of their mean size), and 159 reaction energies to 0.012 eV (1%). A finer k-mesh moved such values by under 0.01 eV on average (under 1%), and by 0.17 eV at most.", "Energies are electronic ones, extrapolated to no smearing, with no zero-point, thermal or entropy terms and no spin–orbit coupling. They hold for this slab and coverage, and the slab's size wasn't varied for this case."], "doubts": ["Some of these results are doubtful; see the notes after them."], "reacting_bonds": {"site_and_mechanism": "at the grafted Hf, with the molecule's hydrogen going straight to the Cl", "bonds_to_form": ["H135–Cl133", "Hf112–O134"], "bonds_to_break": ["O134–H135"], "bonds_free_to_break_or_stay": ["Hf112–Cl133"]}, "outcome": "One saddle was found on the path. The path's largest rise is from the adsorbed complex to the products apart.", "values": [{"quantity": "barrier", "definition": "The energy of the saddle less that of the adsorbed complex. The path itself starts 0.80 eV above the latter, and no barrier between those two was calculated.", "eV": {"r²SCAN+rVV10": 0.97, "HSE06-D3(BJ)": 1.08, "rev-vdW-DF2": 0.98, "RPBE": 1.03, "ωB97M-V": 1.01}, "agreement": "The slab's 4 methods with dispersion span 0.11 eV, or 11% of r²SCAN+rVV10's value.", "zero_point_term_to_add_eV": {"r²SCAN+rVV10": -0.07}}, {"quantity": "saddle's energy from the gas", "definition": "The energy of the saddle less that of the reactants apart. It's negative where the saddle lies below the gas's level.", "eV": {"r²SCAN+rVV10": 0.26, "HSE06-D3(BJ)": 0.37, "rev-vdW-DF2": 0.31, "RPBE": 0.73, "ωB97M-V": 0.38}, "agreement": "The slab's 4 methods with dispersion agree on the sign, and span 0.12 eV, or 46% of r²SCAN+rVV10's value. RPBE, without dispersion, has the same sign as r²SCAN+rVV10.", "zero_point_term_to_add_eV": {"r²SCAN+rVV10": 0.06}}, {"quantity": "reverse barrier", "definition": "The energy of the saddle less that of the path's end.", "eV": {"r²SCAN+rVV10": 0.22, "HSE06-D3(BJ)": 0.18, "rev-vdW-DF2": 0.23, "RPBE": 0.26, "ωB97M-V": 0.14}, "agreement": "The slab's 4 methods with dispersion span 0.09 eV, or 41% of r²SCAN+rVV10's value.", "zero_point_term_to_add_eV": {"r²SCAN+rVV10": 0.06}}, {"quantity": "largest rise", "definition": "Each method's own largest rise from one state to a later one, between the reactants and the products, among the states that it calculated. In r²SCAN+rVV10 it's from the adsorbed complex to the products apart.", "eV": {"r²SCAN+rVV10": 1.27, "HSE06-D3(BJ)": 1.4, "rev-vdW-DF2": 1.22, "RPBE": 1.03, "ωB97M-V": 1.27}, "agreement": "The slab's 4 methods with dispersion span 0.18 eV, or 14% of r²SCAN+rVV10's value.", "zero_point_term_to_add_eV": {"r²SCAN+rVV10": -0.16}}, {"quantity": "adsorption energy", "definition": "The energy of the adsorbed complex less that of the reactants apart. It's negative where the gas binds, before it reacts. Only places near the reacting sites were searched.", "eV": {"r²SCAN+rVV10": -0.71, "HSE06-D3(BJ)": -0.71, "rev-vdW-DF2": -0.68, "RPBE": -0.3, "ωB97M-V": -0.64}, "agreement": "The slab's 4 methods with dispersion agree on the sign, and span 0.07 eV, or 10% of r²SCAN+rVV10's value. RPBE, without dispersion, has the same sign as r²SCAN+rVV10.", "zero_point_term_to_add_eV": {"r²SCAN+rVV10": 0.13}}, {"quantity": "reaction energy", "definition": "The energy of the products apart less that of the reactants apart. It's negative where the step releases energy. The surface after was relaxed from this path's end, and may not be in its lowest form.", "eV": {"r²SCAN+rVV10": 0.56, "HSE06-D3(BJ)": 0.69, "rev-vdW-DF2": 0.54, "RPBE": 0.6, "ωB97M-V": 0.63}, "agreement": "The slab's 4 methods with dispersion agree on the sign, and span 0.15 eV, or 27% of r²SCAN+rVV10's value. RPBE, without dispersion, has the same sign as r²SCAN+rVV10.", "zero_point_term_to_add_eV": {"r²SCAN+rVV10": -0.04}}, {"quantity": "reaction energy to the lowest product found", "definition": "The same equation's energy, to the lowest product of a separate search over sites and conformers, which a learned potential proposed and DFT relaxed. No path to that product was calculated. This case's series take this value. Its route or site, before it relaxed: at the grafted Hf, with the molecule's proton passed on by an OH bonded to one Si. In it O105 is bonded to H135 and Si82; O134 is bonded to H136 and Hf112; H135 is bonded to O105.", "eV": {"r²SCAN+rVV10": 0.5, "HSE06-D3(BJ)": 0.63, "rev-vdW-DF2": 0.48, "RPBE": 0.53, "ωB97M-V": 0.55}, "agreement": "The slab's 4 methods with dispersion agree on the sign, and span 0.15 eV, or 30% of r²SCAN+rVV10's value. RPBE, without dispersion, has the same sign as r²SCAN+rVV10."}, {"quantity": "reaction energy before anything leaves", "definition": "The energy of the path's end less that of the reactants apart.", "eV": {"r²SCAN+rVV10": 0.04, "HSE06-D3(BJ)": 0.2, "rev-vdW-DF2": 0.08, "RPBE": 0.47, "ωB97M-V": 0.24}, "agreement": "The slab's 4 methods with dispersion agree on the sign, and span 0.20 eV. RPBE, without dispersion, has the same sign as r²SCAN+rVV10.", "zero_point_term_to_add_eV": {"r²SCAN+rVV10": 0.0}}, {"quantity": "desorption energy of what leaves", "definition": "The energy of the products apart less that of the path's end. It includes the surface's relaxation afterwards, and no barrier to it was searched for.", "eV": {"r²SCAN+rVV10": 0.52, "HSE06-D3(BJ)": 0.49, "rev-vdW-DF2": 0.46, "RPBE": 0.14, "ωB97M-V": 0.39}, "agreement": "The slab's 4 methods with dispersion agree on the sign, and span 0.13 eV, or 25% of r²SCAN+rVV10's value. RPBE, without dispersion, has the same sign as r²SCAN+rVV10.", "zero_point_term_to_add_eV": {"r²SCAN+rVV10": -0.04}}], "rate_constants": {"about": "log₁₀ of rates in s⁻¹ over one saddle at one site, by harmonic transition-state theory. Each takes its method's energies, and r²SCAN+rVV10's quantum vibrations of the atoms that the zero-point terms cover, with those under 50 cm⁻¹ raised to that. The spread is that of the methods with dispersion. It isn't the whole error, since tunnelling, other paths, anharmonic motion and the other atoms' entropy are left out. None is given where a barrier is too low for the theory, or from a molecule that the method binds by under 3kT. They haven't been checked against measurements, and aren't rates of growth or etching.", "tables": [{"of": "From the gas over the saddle. It's for a free site and an ideal gas at 1 Torr, and holds while adsorbed molecules mostly desorb again. None is given where they would mostly fill the site. The products lie above this saddle, so the whole step can be far slower.", "rates": [{"celsius": 100, "log10_per_second": {"r²SCAN+rVV10": -2.2, "HSE06-D3(BJ)": -3.7, "rev-vdW-DF2": -2.8, "RPBE": -8.5, "ωB97M-V": -3.8}, "spread_in_decades": 1.6}, {"celsius": 200, "log10_per_second": {"r²SCAN+rVV10": -1.5, "HSE06-D3(BJ)": -2.7, "rev-vdW-DF2": -2.0, "RPBE": -6.4, "ωB97M-V": -2.7}, "spread_in_decades": 1.2}, {"celsius": 300, "log10_per_second": {"r²SCAN+rVV10": -1.0, "HSE06-D3(BJ)": -1.9, "rev-vdW-DF2": -1.4, "RPBE": -5.1, "ωB97M-V": -2.0}, "spread_in_decades": 1.0}, {"celsius": 400, "log10_per_second": {"r²SCAN+rVV10": -0.6, "HSE06-D3(BJ)": -1.4, "rev-vdW-DF2": -0.9, "RPBE": -4.1, "ωB97M-V": -1.5}, "spread_in_decades": 0.9}]}, {"of": "From the adsorbed complex over the saddle. The molecule can desorb instead, so this doesn't rank gases by how readily they react. The products lie above this saddle, so the whole step can be far slower.", "rates": [{"celsius": 100, "log10_per_second": {"r²SCAN+rVV10": 0.3, "HSE06-D3(BJ)": -1.3, "rev-vdW-DF2": 0.1, "RPBE": -0.5, "ωB97M-V": -0.3}, "spread_in_decades": 1.6}, {"celsius": 200, "log10_per_second": {"r²SCAN+rVV10": 2.8, "HSE06-D3(BJ)": 1.6, "rev-vdW-DF2": 2.7, "RPBE": 2.2, "ωB97M-V": 2.3}, "spread_in_decades": 1.2}, {"celsius": 300, "log10_per_second": {"r²SCAN+rVV10": 4.5, "HSE06-D3(BJ)": 3.5, "rev-vdW-DF2": 4.3, "RPBE": 3.9, "ωB97M-V": 4.1}, "spread_in_decades": 1.0}, {"celsius": 400, "log10_per_second": {"r²SCAN+rVV10": 5.6, "HSE06-D3(BJ)": 4.8, "rev-vdW-DF2": 5.5, "RPBE": 5.2, "ωB97M-V": 5.3}, "spread_in_decades": 0.8}]}, {"of": "Backwards from the path's end over the saddle. The molecule can desorb instead, so this doesn't rank gases by how readily they react.", "rates": [{"celsius": 100, "log10_per_second": {"r²SCAN+rVV10": 8.3, "HSE06-D3(BJ)": 8.9, "rev-vdW-DF2": 8.2, "RPBE": 7.7, "ωB97M-V": 9.4}, "spread_in_decades": 1.2}, {"celsius": 200, "log10_per_second": {"r²SCAN+rVV10": 9.1, "HSE06-D3(BJ)": 9.5, "rev-vdW-DF2": 9.0, "RPBE": null, "ωB97M-V": 10.0}, "spread_in_decades": 1.0}, {"celsius": 300, "log10_per_second": {"r²SCAN+rVV10": 9.6, "HSE06-D3(BJ)": 9.9, "rev-vdW-DF2": 9.5, "RPBE": null, "ωB97M-V": 10.3}, "spread_in_decades": 0.8}, {"celsius": 400, "log10_per_second": {"r²SCAN+rVV10": 9.9, "HSE06-D3(BJ)": 10.2, "rev-vdW-DF2": 9.9, "RPBE": null, "ωB97M-V": 10.5}, "spread_in_decades": 0.6}]}]}, "notes": ["The first path began above the adsorbed complex, and had its top at +0.41 eV from the reactants apart in r²SCAN+rVV10. So the potential also drove the step's bonds from that complex, and DFT tried the lowest of those paths. This record gives the second path. The first's last energy is +0.52 eV."], "states": {"about": "All of these are r²SCAN+rVV10's, unless a key names another method. An atom's number is its place in the cell, and a bonded neighbour is any atom within about 1.3 times the sum of the covalent radii, which at a saddle can be a mere contact. Energies count from the surface before the step, with any arriving gas far away. An imaginary wavenumber is from DFT's curvature along a direction that the optimiser's model gave, so its size is a lower limit. Stiff vibrations are the harmonic ones above 1300 cm⁻¹, of the atoms around the reacting bonds alone. A slab's gap and edges are those of the whole thin slab at its k-points, surface states and underside included, so they aren't the material's own. Where a molecule has no bound empty level, its LUMO is a state of its box. The dipole is the whole cell's, and is positive where its positive end is on top.", "in_order": [{"state": "the surface before the step", "is": "a minimum", "lengths_Å": {"Hf112–Cl133": 2.47}, "bonded_neighbours_Å": {"Hf112": "O98 1.96, Cl133 2.47, 10 C at 2.47 to 2.53", "Cl133": "Hf112 2.47"}, "bader_charges_e": {"Hf112": 2.34, "Cl133": -0.69}, "gap_eV": {"r²SCAN+rVV10": 3.97, "HSE06-D3(BJ)": 4.79}, "band_edges_from_the_vacuum_eV": {"r²SCAN+rVV10": {"highest_filled": -5.99, "lowest_empty": -2.01}, "HSE06-D3(BJ)": {"highest_filled": -6.41, "lowest_empty": -1.62}}, "dipole_e_Å": 0.6}, {"state": "the arriving gas", "is": "a molecule of H₂O", "lengths_Å": {"O134–H135": 0.96}, "stiff_vibrations_per_cm": [1642, 3811, 3913], "bonded_neighbours_Å": {"O134": "H135 0.96, H136 0.96", "H135": "O134 0.96"}, "bader_charges_e": {"O134": -1.13, "H135": 0.57}, "homo_lumo_gap_eV": {"r²SCAN+rVV10": 7.22, "HSE06-D3(BJ)": 7.97}}, {"state": "the adsorbed complex", "is": "a minimum off the path, the lowest that was found with the gas whole, which may lie at another site", "energy_eV": -0.71, "lengths_Å": {"O134–H135": 0.97, "O134–H101": 1.63, "H135–O104": 1.84}, "stiff_vibrations_per_cm": [1641, 3571, 3698], "bonded_neighbours_Å": {"H101": "O97 0.99", "O104": "H108 0.97, Si81 1.63", "O134": "H136 0.97, H135 0.97", "H135": "O134 0.97"}, "bader_charges_e": {"H101": 0.67, "O104": -1.47, "O134": -1.22, "H135": 0.62, "sum over the atoms from the gas": 0.01}, "gap_eV": {"r²SCAN+rVV10": 3.91, "HSE06-D3(BJ)": 4.73}, "dipole_e_Å": 0.51}, {"state": "the path's start", "is": "a minimum", "energy_eV": 0.09, "lengths_Å": {"H135–Cl133": 1.99, "Hf112–O134": 2.33, "O134–H135": 0.99, "Hf112–Cl133": 2.67}}, {"state": "the saddle", "is": "a saddle", "energy_eV": 0.26, "lengths_Å": {"H135–Cl133": 1.73, "Hf112–O134": 2.19, "O134–H135": 1.07, "Hf112–Cl133": 3.35}, "angles_deg": {"O134–H135–Cl133": 159, "Hf112–Cl133–H135": 48, "H135–O134–Hf112": 97, "Cl133–Hf112–O134": 55}, "imaginary_wavenumber_per_cm": 69, "stiff_vibrations_per_cm": [1527, 2029, 3317], "bonded_neighbours_Å": {"Hf112": "O98 2.00, O134 2.19, 10 C at 2.47 to 2.52", "Cl133": "none", "O134": "H136 0.99, H135 1.07, Hf112 2.19", "H135": "O134 1.07"}, "bader_charges_e": {"Hf112": 2.38, "Cl133": -0.73, "O134": -1.28, "H135": 0.59}, "gap_eV": {"r²SCAN+rVV10": 3.8, "HSE06-D3(BJ)": 4.68}, "dipole_e_Å": -0.17}, {"state": "the path's end", "is": "a minimum", "energy_eV": 0.04, "lengths_Å": {"H135–Cl133": 1.41, "Hf112–O134": 2.06, "O134–H135": 1.43, "Hf112–Cl133": 4.47}, "stiff_vibrations_per_cm": [1435, 3329], "bonded_neighbours_Å": {"Hf112": "O98 1.98, O134 2.06, 10 C at 2.48 to 2.54", "Cl133": "H135 1.41", "O134": "H136 0.99, Hf112 2.06", "H135": "Cl133 1.41"}, "bader_charges_e": {"Hf112": 2.4, "Cl133": -0.56, "O134": -1.26, "H135": 0.47}, "gap_eV": {"r²SCAN+rVV10": 4.17, "HSE06-D3(BJ)": 5.01}, "dipole_e_Å": 0.35}, {"state": "the surface after the step", "is": "a minimum", "lengths_Å": {"Hf112–O134": 2.0}, "stiff_vibrations_per_cm": [3571], "bonded_neighbours_Å": {"Hf112": "O134 2.00, O98 2.00, 10 C at 2.50 to 2.54", "O134": "H136 0.97, Hf112 2.00"}, "bader_charges_e": {"Hf112": 2.41, "O134": -1.27}, "gap_eV": {"r²SCAN+rVV10": 4.46, "HSE06-D3(BJ)": 5.27}, "band_edges_from_the_vacuum_eV": {"r²SCAN+rVV10": {"highest_filled": -5.79, "lowest_empty": -1.33}, "HSE06-D3(BJ)": {"highest_filled": -6.22, "lowest_empty": -0.95}}, "dipole_e_Å": 0.56}, {"state": "the leaving gas", "is": "a molecule of HCl", "lengths_Å": {"H135–Cl133": 1.28}, "stiff_vibrations_per_cm": [2972], "bonded_neighbours_Å": {"Cl133": "H135 1.28", "H135": "Cl133 1.28"}, "bader_charges_e": {"Cl133": -0.29, "H135": 0.29}, "homo_lumo_gap_eV": {"r²SCAN+rVV10": 7.77, "HSE06-D3(BJ)": 8.29}}]}, "structures": {"about": "Positions in Å of the reacting groups and the atoms that hold them, with the vacuum along +z. The slab is periodic in its plane, so two bonded atoms may be printed a cell apart. The minima and saddles are r²SCAN+rVV10's.", "the path's start": "Hf112 1.32 10.33 16.05; Cl133 3.04 9.39 17.87; O134 3.39 9.72 15.16; H135 3.81 9.52 16.03; H136 3.87 10.49 14.77", "the saddle": "Hf112 1.52 10.36 15.92; Cl133 3.98 9.24 17.89; O134 3.49 9.71 15.22; H135 3.90 9.47 16.18; H136 4.01 10.46 14.85", "the path's end": "Hf112 1.70 10.36 15.84; Cl133 6.05 9.77 16.72; O134 3.60 9.72 15.32; H135 4.77 9.64 16.14; H136 4.00 10.47 14.82"}, "notes_on_the_results": {"doubts": ["The path's start lies 0.80 eV above the adsorbed complex. No path up to it was converged, so a higher saddle may lie there. Or a much easier way may start from that complex."]}, "run_times": ["search for the lowest product with the learned potential PET-MAD and D3(BJ), 2 runs (135 to 136 atoms): 467 to 497 s each on 16 vCPUs (AMD EPYC, Intel Xeon).", "first guesses at the step's saddles with the learned potential PET-MAD and D3(BJ), 2 runs (135 to 136 atoms): 584 to 653 s each on 16 vCPUs (AMD EPYC).", "relaxations with a learned potential, and not DFT, 3 runs (133 to 136 atoms): 42 to 51 s each on one shared H100.", "checks of the proposed structures with the learned potential PET-MAD and D3(BJ), 3 runs (135 to 136 atoms): 38 to 422 s each on 8 vCPUs (AMD EPYC, Intel Xeon).", "r²SCAN+rVV10 relaxation in our DFT code, with the learned potential PET-MAD choosing the steps, 17 runs (112 to 136 atoms): 32 to 126 s each on 16 vCPUs (AMD EPYC, AMD EPYC 9755, Intel Xeon).", "r²SCAN+rVV10 single point in our DFT code, with a search for lower electronic states, 26 runs (112 to 136 atoms): 43 to 356 s each on 16 vCPUs (AMD EPYC, AMD EPYC 9755, Intel Xeon).", "r²SCAN+rVV10 relaxation of a molecule in our DFT code, with the learned potential PET-MAD choosing the steps (23 atoms): 31 s on 16 vCPUs (AMD EPYC).", "r²SCAN+rVV10 single point of a molecule in our DFT code, with a search for lower electronic states (23 atoms): 48 s on 16 vCPUs (AMD EPYC).", "search for the step's paths with the learned potential PET-MAD and D3(BJ) (136 atoms): 5,856 s on 16 vCPUs (Intel Xeon).", "searches for saddles and their ends with a learned potential, and not DFT, 3 runs (136 atoms): 45 to 404 s each on one shared H100.", "turning groups about their bonds, with no energies: 2 s on 4 vCPUs (AMD EPYC).", "r²SCAN+rVV10 relaxation of a molecule in our DFT code, with the learned potential PET-MAD choosing the steps, 3 runs (2 to 3 atoms): 12 to 20 s each on 8 vCPUs (AMD EPYC, AMD EPYC 9755, Intel Xeon).", "r²SCAN+rVV10 single point of a molecule in our DFT code, with a search for lower electronic states, 3 runs (2 to 3 atoms): 15 to 24 s each on 8 vCPUs (AMD EPYC, AMD EPYC 9755, Intel Xeon).", "r²SCAN+rVV10 search for saddles and their ends in our DFT code, with the learned potential PET-MAD choosing the steps, 2 runs (136 atoms): 602 to 14,862 s each on 16 vCPUs (AMD EPYC 9755, Intel Xeon).", "rev-vdW-DF2 single point of a molecule in our DFT code, with a search for lower electronic states, 3 runs (2 to 3 atoms): 11 to 22 s each on 8 vCPUs (AMD EPYC, AMD EPYC 9755, Intel Xeon).", "RPBE single point of a molecule in our DFT code, with a search for lower electronic states, 3 runs (2 to 3 atoms): 6 to 11 s each on 8 vCPUs (AMD EPYC, AMD EPYC 9755, Intel Xeon).", "HSE06-D3(BJ) single point of a molecule in our DFT code, with a search for lower electronic states, 3 runs (2 to 3 atoms): 12 to 20 s each on 8 vCPUs (AMD EPYC, AMD EPYC 9755, Intel Xeon).", "ωB97M-V single point of a molecule in our DFT code, with a search for lower electronic states, 3 runs (2 to 3 atoms): 34 to 69 s each on 8 vCPUs (AMD EPYC, AMD EPYC 9755, Intel Xeon).", "rev-vdW-DF2 single point in our DFT code, with a search for lower electronic states, 3 runs (133 to 136 atoms): 103 to 169 s each on 16 vCPUs (AMD EPYC 9755, Intel Xeon).", "RPBE single point in our DFT code, with a search for lower electronic states, 3 runs (133 to 136 atoms): 37 to 75 s each on 16 vCPUs (AMD EPYC, AMD EPYC 9755).", "HSE06-D3(BJ) single point in our DFT code, with a search for lower electronic states (133 atoms): 326 s on 16 vCPUs (Intel Xeon).", "a run of our DFT code that needed more memory (133 atoms): 787 s on 16 vCPUs (AMD EPYC).", "ωB97M-V single point in our DFT code, with a search for lower electronic states (133 atoms): 1,969 s on 32 vCPUs (AMD EPYC).", "rev-vdW-DF2 single points on 5 structures in our DFT code, with a search for lower electronic states (136 atoms): 455 s on 16 vCPUs (Intel Xeon).", "RPBE single points on 5 structures in our DFT code, with a search for lower electronic states (136 atoms): 405 s on 16 vCPUs (Intel Xeon).", "HSE06-D3(BJ) single points on 5 structures in our DFT code, with a search for lower electronic states (136 atoms): 2,819 s on 16 vCPUs (Intel Xeon).", "ωB97M-V single points on 5 structures in our DFT code, with a search for lower electronic states (136 atoms): 3,394 s on 16 vCPUs (AMD EPYC).", "r²SCAN+rVV10 force constants by finite differences in our DFT code, 12 runs (133 to 136 atoms): 239 to 1,476 s each on 16 vCPUs (AMD EPYC, AMD EPYC 9755, Intel Xeon).", "r²SCAN+rVV10 force constants by finite differences in our DFT code, 3 runs (2 to 3 atoms): 35 to 52 s each on 8 vCPUs (AMD EPYC, AMD EPYC 9755, Intel Xeon).", "HSE06-D3(BJ) single point in our DFT code, with a search for lower electronic states, 2 runs (134 to 136 atoms): 14 to 24 s each on one H100.", "ωB97M-V single point in our DFT code, with a search for lower electronic states, 2 runs (134 to 136 atoms): 29 to 39 s each on one H100.", "search for paths from the adsorbed complex with the learned potential PET-MAD and D3(BJ) (136 atoms): 3,976 s on 8 vCPUs (AMD EPYC).", "r²SCAN+rVV10 search for a saddle in our DFT code, with the learned potential PET-MAD choosing the steps (136 atoms): 224 s on 16 vCPUs (AMD EPYC 9755).", "rev-vdW-DF2 single points on 4 structures in our DFT code, with a search for lower electronic states (136 atoms): 384 s on 16 vCPUs (AMD EPYC 9755).", "RPBE single points on 4 structures in our DFT code, with a search for lower electronic states (136 atoms): 275 s on 16 vCPUs (AMD EPYC 9755).", "HSE06-D3(BJ) single points on 4 structures in our DFT code, with a search for lower electronic states (136 atoms): 84 s on one H100.", "ωB97M-V single points on 4 structures in our DFT code, with a search for lower electronic states (136 atoms): 141 s on one H100."]}